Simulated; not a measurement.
{"fragment": "CH", "formula": "CH", "covered_by": "O*, 12 in the cell, or 11.8 a nm²", "face": "Ru(0001)", "about": "Part of a network of reactions for the thermal atomic layer deposition of Ru on itself. The slab was cut from the crystal at rev-vdW-DF2's lattice (a = 2.711, c = 4.276 Å), and is 6.4 Å thick, with its lowest 50% of atoms held. In rev-vdW-DF2's tests of this slab with Cl, CO and an adatom, a finer k-mesh than the energies' moved an energy of adsorption by up to 0.01 eV (0.5%), a wider cell (where the site was the same) by 0.01 eV (0.6%), and more held layers by 0.07 eV (3.3%), where the percentages are of those energies' mean size.", "method": "Plane-wave PAW DFT in our DFT code. rev-vdW-DF2 made the structures and vibrations, from starts that learned potentials proposed, and r²SCAN+rVV10, optB88-vdW and RPBE are single points on those structures. optB88-vdW is close kin to rev-vdW-DF2, so their agreement shows little. RPBE has no dispersion, so it binds large fragments too weakly, to the slab and to each other. A star marks what is adsorbed. Energies are electronic, with no zero-point energy unless they say so. PET-MAD ran with D3 dispersion. The slab is Ru64, with its lowest 32 atoms held, in a cell of 1.02 nm² by 22.5 Å, with a dipole correction. Its k-mesh is 2×2 shifted for structures and 3×3 shifted for energies, which are extrapolated from a Gaussian smearing of 0.2 eV. Each energy had a search for lower electronic states. rev-vdW-DF2's also tested for a magnet, and the other methods have spin only where it found one. In a bond or a structure the slab's atoms are marked (s) and the layer's (l), and z is from the slab's highest atom under the layer alone. Atoms count as bonded within 1.22 times the sum of their covalent radii plus 0.1 Å, and hollows of different stacking aren't told apart. Wavenumbers are with the slab held still, so by the reduced mass the stretch of a bond to one of its atoms is too low, by up to about half where that atom is much the lighter. The layer is held still too, so the stretch of a heavy atom's bond to one of its light atoms can be several times too low. The layer's copies are spectators, and whatever the equation names is added to them. Every structure has that same count, which stay whole on the slab but are arranged anew, and its energy is taken against the layer alone, as its own search arranged it, which needn't be the lowest way. What is added can squeeze the spectators into the rest of a small cell, which can cost more than on a wide face at this coverage. Only a metal atom that is added, bare or in a complex, may bond to spectators, and not if one of its ligands is their like. Any other bond to one counts as another species, and so as another step. Whether such a layer would form, or last at a process's temperature, isn't tested here.", "the_layer_alone_in_rev-vdW-DF2": {"copies_by_their_bonds": {"O to 3 Ru": 12}}, "known_errors": ["Against 9 binding energies of H, O and small molecules on Ru, Rh and Ir, derived from measurements, the mean absolute error was 0.33 eV (29% of the mean size) in rev-vdW-DF2, 0.49 (43%) in r²SCAN+rVV10, 0.33 (29%) in optB88-vdW and 0.29 (25%) in RPBE. In rev-vdW-DF2, all of them were too strong. RPBE's error is mostly that of NH₃ and two alkanes, which it binds too weakly or not at all. In rev-vdW-DF2, 7 differences between them of over 0.2 eV (0.61 on average) were 25% off, and 100% had the right sign. So rev-vdW-DF2 missed our pass mark (0.2 eV and 25%, with differences under 50% off and 85% right in sign). Trends between faces are barely tested. No measured case had a halogen, a precursor or a large ligand, or was on Mo or a compound.", "That check is of clean faces. Among spectators only two values were checked, water's binding among O on Ru and CO's barrier to burning among O on Rh (with 0.44 of a layer, against the measured 0.5), and the mean absolute error was 0.18 eV (20% of the mean size) in rev-vdW-DF2, 0.33 (37%) in r²SCAN+rVV10, 0.18 (21%) in optB88-vdW and 0.27 (30%) in RPBE. These are too few for a pass.", "A lower arrangement may exist. A fragment that is no step's reactant has seldom had such a start.", "Of 161 random states and tops on covered faces, a search twice as long from another seed found one lower by over 0.1 eV for 29 (18%), by 1.12 eV at most, and only a higher one for 25. It found one for 1 of the 2 that had none.", "In 14 random cases with no spin in the narrower cells, VASP's r²SCAN+rVV10 gave the saddles' heights over their two ends within 0.008 eV of this program's on average (1.0% of their mean size), and 0.04 eV at worst."], "search": "The learned potential PET-MAD relaxed 56 starts, and then 32 changes to the lowest. Some were set aside, as it bonded to a spectator (5 starts); a spectator rose out of contact with the slab (1 start). Another learned potential relaxed the lowest again. DFT relaxed 3 of the proposed structures.", "reaction": "CH4(g) → CH* + 1.5 H2(g)", "its_energy_eV": {"covered": {"rev-vdW-DF2": 1.16, "r²SCAN+rVV10": 1.21, "optB88-vdW": 1.23, "RPBE": 1.68, "range": "0.52 eV, 39% of their mean size (0.07 eV without RPBE)", "signs": "agree"}, "clean": {"rev-vdW-DF2": 0.43, "r²SCAN+rVV10": 0.44, "optB88-vdW": 0.49, "RPBE": 0.87}}, "rise_from_the_clean_face_eV": {"rev-vdW-DF2": 0.73, "r²SCAN+rVV10": 0.76, "optB88-vdW": 0.75, "RPBE": 0.81, "range": "0.08 eV, 10% of their mean size (0.03 eV without RPBE)", "signs": "agree"}, "in_rev-vdW-DF2": {"bonded": "C to 3 Ru", "bonded_on_the_clean_face": "C to 3 Ru", "bonds_to_the_slab_Å": {"C1–Ru(s)": [1.99, 1.99, 1.99]}, "own_bonds_Å": {"C1–H2": 1.1}, "bader_charge_e": -0.25, "bader_charges_e": {"C1": -0.39, "H2": 0.14}, "work_function_eV": {"the_layer_alone": 6.48, "with_it": 6.23}, "wavenumbers_cm-1": "512 513 667 818 819 3029", "to_the_nearest_spectators_Å": ["C1–O(l) 2.79", "C1–O(l) 2.79", "C1–O(l) 2.79"], "structure_Å": "C1 0.00 0.00 1.27; H2 0.00 0.00 2.37; Ru(s) -1.36 -0.79 0.05; Ru(s) 1.36 -0.78 0.05; Ru(s) 0.00 1.57 0.05; O(l) -1.39 -2.42 1.24; O(l) 2.79 0.01 1.23; O(l) 1.39 -2.42 1.23"}, "run_times": ["a search for a fragment's layers with the learned potential PET-MAD (82 atoms): 707 s on 16 vCPUs (AMD EPYC).", "anneals by molecular dynamics, and relaxations with a learned potential, and not DFT (76 atoms): 113 s on one shared H100.", "relaxations with a learned potential, and not DFT, 2 runs (76 to 78 atoms): 1 s each on one shared H100.", "rev-vdW-DF2 relaxation of a slab in our DFT code, 7 runs (76 to 78 atoms): 34 to 99 s each on 16 vCPUs (AMD EPYC, Intel Xeon).", "rev-vdW-DF2 single point on a slab in our DFT code, with a search for lower electronic states, 3 runs (76 to 78 atoms): 17 to 279 s each on 16 vCPUs (AMD EPYC).", "a search for a fragment's poses with the learned potential PET-MAD (66 atoms): 58 s on 16 vCPUs (AMD EPYC).", "a search for a fragment's poses among spectators with the learned potential PET-MAD (78 atoms): 186 s on 16 vCPUs (Intel Xeon).", "r²SCAN+rVV10 single point on a slab in our DFT code, with a search for lower electronic states, 2 runs (76 to 78 atoms): 132 to 147 s each on 16 vCPUs (AMD EPYC).", "optB88-vdW single point on a slab in our DFT code, with a search for lower electronic states, 2 runs (76 to 78 atoms): 44 to 48 s each on 16 vCPUs (AMD EPYC).", "RPBE single point on a slab in our DFT code, with a search for lower electronic states, 2 runs (76 to 78 atoms): 33 to 128 s each on 16 vCPUs (AMD EPYC, Intel Xeon).", "rev-vdW-DF2 force constants of an adsorbate by finite differences in our DFT code (78 atoms): 184 s on 16 vCPUs (AMD EPYC)."]}